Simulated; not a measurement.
{"molecule": "acac", "what": "The cross section and rate for the ionisation of the neutral radical of the acetylacetonato ligand by electrons, with its polarisability, in the gas", "formula": "C5H7O2", "smiles": "CC(=O)C=C(C)[O]", "about": "Each species is calculated as one molecule in vacuum, in its lowest form found. Molecules are chosen to fill series, and some have never been made.", "method": {"structure": "The lowest form found of the neutral, a doublet, from starts that the learned potential OrbMol-v2 proposed. It was relaxed in ωB97X-D3(BJ), in PySCF.", "cross_section": "The binary-encounter-Bethe (BEB) model of Kim and Rudd (Phys. Rev. A 50, 3954), a formula with no fitted constant, on the binding and kinetic energies of Hartree–Fock orbitals from PySCF 2.15.1. Those are in def2-TZVP. The level with the largest share (77%) of the orbital that ωB97X-D3(BJ)'s ion lacks is moved to ωB97M-V's vertical ionisation energy, as is any that lies above that, and the others keep Hartree–Fock's energies, which are often too deep. The rates depend strongly on those levels, so they're rougher than the peak. It's the total over all the ions that a collision gives, but leaves out excitation followed by autoionisation. Orbitals of like energies are listed together.", "on_G₀W₀'s_levels": "The same sum, on ωB97X-D3(BJ)'s orbitals in that basis, with their binding energies from PySCF's G₀W₀ (density-fitted, by analytic continuation), and with no level moved. Each estimates a band of the photoelectron spectrum, without spin–orbit coupling, though beyond about 20 eV a real band often breaks up into satellites. Levels that DFT puts deeper than 40 eV only keep DFT's energies, and are marked so. A level's make-up is Löwdin's, in the free atoms' orbitals. Each spin has levels of its own, which only roughly stand for the ion's multiplets.", "dipole_and_polarisability": "ωB97M-V without its VV10 term, in PySCF, with all electrons in x2c-TZVPPall and diffuse functions. The polarisability is the electronic part alone, from the dipole in small static fields."}, "checks_against_measurements": ["On 13 measured peak cross sections of main-group molecules (etchants, CO2 and halides of Si, Ga, Ge and Sn), BEB on Hartree–Fock's levels is off by a mean of 1.54 Å² (20.6%), and it misses the limits that were set beforehand (20% in values, 50% in their differences, and 85% of those with the right sign). Its mean signed error is -9.8%, and its largest is 3.71 Å². Its differences between related molecules are 38% off, and 10 of the 11 that are clearly not zero have the right sign. On those 13, BEB on G₀W₀'s levels is off by 22.7%, and misses the limits too. On 7 more (alcohols, oxides of nitrogen and C2H2), which are too few to judge, the two are off by 12.5% and 20.6%, or 16.1% and 19.5% with a rough value for SiMe4.", "The rates, and the cross sections away from the peak, aren't checked.", "On 240 measured photoelectron bands up to 20 eV, of 50 small closed-shell molecules with no metal (matched in order), G₀W₀ is off by a mean of 0.24 eV (1.6%) and at most 1.0 eV, which passes the limit of 3% that was set beforehand. On 58 measured first bands of closed shells, many with heavy atoms, G₀W₀ is off by a mean of 0.15 eV (1.3%) and at most 0.5 eV, which passes the limit of 3% that was set beforehand. Radicals' aren't checked.", "On 16 measured polarisabilities (of hydrides, halides, three metallocenes and OsO4), ωB97M-V is off by a mean of 0.31 Å³ (3.6%), which passes the limit of 6% that was set beforehand, as do its trends. It had no case like this one, so this counts as unchecked."], "vertical_ionisation_energy_eV": {"ωB97M-V": 9.77, "PBE0-D3(BJ)": 9.45, "r²SCAN-D4": 9.04, "B2GP-PLYP-D3(BJ)": 9.87, "CCSD(T)": 9.9}, "Hartree–Fock_orbitals_[binding_eV,kinetic_eV,electrons]": [[11.6, 59.7, 1, "moved to the ionisation energy"], [11.7, 38.9, 1], [12.1, 59.3, 2], [12.5, 39.0, 1], [12.8, 58.5, 1], [13.1, 37.1, 1], [14.8, 34.1, 3], [15.4, 32.6, 2], [15.4, 38.6, 1], [16.1, 26.6, 1], [16.3, 42.3, 2], [16.7, 26.3, 1], [16.7, 45.9, 1], [16.9, 51.0, 2], [17.5, 40.1, 1], [18.1, 49.8, 1], [18.4, 52.2, 1], [18.5, 39.3, 2], [19.9, 51.6, 2], [22.0, 48.8, 2], [25.8, 38.1, 1], [26.4, 37.3, 1], [27.7, 39.0, 2], [28.5, 43.4, 1], [29.5, 43.6, 1], [37.6, 69.5, 2], [38.8, 74.1, 2], [307.1, 435.9, 10], [559.8, 794.4, 4]], "BEB_cross_section_Å²": {"10 eV": 0.0102, "12 eV": 0.116, "15 eV": 0.76, "20 eV": 3.02, "30 eV": 7.27, "50 eV": 11.4, "70 eV": 12.7, "100 eV": 12.8, "200 eV": 10.7, "500 eV": 6.49, "1000 eV": 3.99}, "its_peak": {"eV": 87, "Å²": 12.9}, "BEB_rate_coefficient_for_Maxwellian_electrons_m³_per_s": {"kT = 2 eV": {"value": 1.3e-16, "with_the_methods'_highest_and_lowest_ionisation_energies": [1.2e-16, 1.5e-16]}, "kT = 3 eV": {"value": 1.3e-15, "with_the_methods'_highest_and_lowest_ionisation_energies": [1.3e-15, 1.5e-15]}, "kT = 5 eV": {"value": 1.1e-14, "with_the_methods'_highest_and_lowest_ionisation_energies": [1.1e-14, 1.1e-14]}, "kT = 10 eV": {"value": 7e-14, "with_the_methods'_highest_and_lowest_ionisation_energies": [7e-14, 7.2e-14]}}, "on_G₀W₀'s_levels": {"G₀W₀_levels_[binding_eV,kinetic_eV,electrons,make-up]": [[10.0, 63.1, 1, "73% O 2p, 22% C 2p"], [10.2, 46.0, 1, "62% C 2p, 36% O 2p"], [10.2, 63.3, 1, "72% O 2p, 23% C 2p"], [10.6, 62.7, 1, "75% O 2p"], [10.8, 62.7, 1, "74% O 2p"], [12.8, 43.4, 1, "45% O 2p, 39% C 2p"], [13.1, 41.7, 1, "43% C 2p, 38% O 2p"], [13.5, 40.3, 1, "42% C 2p, 34% O 2p"], [13.7, 43.2, 1, "41% O 2p, 38% C 2p"], [13.9, 36.0, 2, "56% C 2p, 30% H 1s"], [14.5, 39.5, 2, "51% C 2p, 26% H 1s"], [14.9, 43.9, 2, "44% C 2p, 29% O 2p"], [15.2, 49.8, 2, "44% C 2p, 38% O 2p"], [15.3, 29.4, 1, "62% C 2p, 23% H 1s"], [15.4, 33.5, 1, "57% C 2p, 21% O 2p"], [15.9, 30.7, 2, "63% C 2p"], [16.3, 49.6, 2, "38% C 2p, 36% O 2p"], [16.7, 40.0, 2, "54% C 2p, 22% O 2p"], [17.9, 44.9, 2, "34% C 2p, 21% H 1s"], [19.6, 47.2, 2, "48% C 2p, 22% C 2s"], [23.2, 38.4, 2, "47% C 2s, 26% C 2p"], [24.4, 39.9, 2, "48% C 2s, 24% C 2p"], [25.3, 45.1, 2, "52% C 2s, 26% C 2p"], [32.3, 71.6, 4, "55% O 2s, 22% C 2s"], [281.1, 435.5, 10, "99% C 1s", "DFT's"], [523.0, 793.8, 4, "100% O 1s", "DFT's"]], "BEB_cross_section_Å²": {"12 eV": 0.337, "15 eV": 1.24, "20 eV": 4.19, "30 eV": 9.01, "50 eV": 13.5, "70 eV": 14.7, "100 eV": 14.7, "200 eV": 12.1, "500 eV": 7.28, "1000 eV": 4.46}, "its_peak": {"eV": 83, "Å²": 14.8}, "BEB_rate_coefficient_for_Maxwellian_electrons_m³_per_s": {"kT = 2 eV": 2.1e-16, "kT = 3 eV": 2e-15, "kT = 5 eV": 1.5e-14, "kT = 10 eV": 8.8e-14}, "agreement": "Its first level, at 10.04 eV, is 3% above ωB97M-V's vertical ionisation energy. Its peak is 15% above that on Hartree–Fock's levels, and its rate at kT = 3 eV is 51% above theirs."}, "in_ωB97M-V": {"dipole_moment_D": 2.44, "mean_polarisability_Å³": 10.3}, "atoms_in_ωB97X-D3(BJ)_Å": "C 0.000 0.000 0.000; C -1.004 1.082 -0.340; O -1.289 1.354 -1.501; C -1.616 1.787 0.790; C -2.610 2.870 0.735; C -3.127 3.399 -0.580; O -3.000 3.323 1.808; H -0.471 -0.773 0.629; H 0.837 0.426 0.576; H 0.381 -0.456 -0.923; H -1.325 1.502 1.807; H -3.849 4.201 -0.378; H -2.297 3.773 -1.197; H -3.599 2.593 -1.160", "run_times": ["ωB97X-D3(BJ) relaxations of a neutral species, with its vibrations, and its single points in four functionals and with spin–orbit coupling, and its ions at that structure, its Hartree–Fock orbitals and its dipole in small fields, in PySCF (14 atoms): 653 s on 8 vCPUs (AMD EPYC).", "ωB97X-D3(BJ) single points of a neutral and its cation, with the neutral's Hartree–Fock orbitals and G0W0 levels, in PySCF (14 atoms): 108 s on 4 vCPUs (AMD EPYC)."]}